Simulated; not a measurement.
{"formula": "Rh2VO6", "space_group": "P321", "property": "relaxed structure and formation energy", "method": {"name": "r²SCAN", "program": "dft", "known_error": "On oxides and halides in our tests, it missed measured formation enthalpies by 0.07 eV per atom and volumes by 1% on average. Its competing phases and elements may have used any of our builds. Put on one zero, their energies agreed within 0.13 meV per atom in nine of ten, but about one magnetic run in fifty ended in another state."}, "notes": ["A learned potential took the relaxation's first steps, and DFT finished it. No distortion of lower symmetry was looked for, except any that an order of spins or orbitals brings, so the crystal may be unstable against one.", "The hull is built from a list of measured and predicted phases of these elements, in the same method. Most of those were relaxed by a learned potential and then loosely by DFT, which in a few left the potential's cell as it was.", "In our tests the cohesive energies of 22 transition metals missed by 0.4 eV per atom on average, and a compound carries its elements' errors in proportion.", "The states at the Fermi level are averaged over about 0.1 eV.", "A label such as Rh1 counts that element's sites, in the structure's order.", "The formation energy is relative to fcc Rh, bcc V and O₂ molecules.", "Our list of phases has no other structure of this formula, so none was compared.", "Without a U, r²SCAN can turn an insulating oxide or halide with moments into a metal.", "r²SCAN can give a metal moments that are too large, or that the real one lacks, and can choose the wrong order."], "values": {"formation_energy_eV_per_atom": -1.513, "energy_above_hull_meV_per_atom": 44, "cohesive_energy_eV_per_atom": 5.13, "band_gap_eV": 0.0, "states_at_fermi_level_per_eV_per_atom": 0.39, "unenhanced_sommerfeld_coefficient_mJ_per_K2_per_mol_of_atoms": 0.93, "density_g_per_cm3": 6.5, "volume_Å3_per_atom": 10.01, "magnetic_order": "ferrimagnetic", "kind_of_order_is_decided_in_this_method": true, "net_moment_μB_per_formula_unit": 1.0, "dimensions_of_bonding": 3, "is_polar": false, "nearest_neighbours_Å": {"V–O": 1.84, "Rh–O": 1.98}, "neighbours": {"Rh1 and Rh2": "6 O at 1.98 to 2.01 Å [RhO₆ octahedron, angles 78 to 96°]", "V1 and V2": "6 O at 1.84 to 1.91 Å [VO₆ octahedron, angles 85 to 93°]", "O1, O2 and O3": "1 V at 1.84 to 1.91 Å and 2 Rh at 1.98 to 2.01 Å"}, "shortest_distances_of_other_pairs_Å": {"Rh–V": 2.86, "Rh–Rh": 3.55}, "lowest_mixture_of_other_formulas": [{"formula": "RhVO4", "space_group": "Cmcm", "share_of_atoms": 0.667, "formation_energy_eV_per_atom": -1.857, "structure_is_from": "our own calculations"}, {"formula": "RhO2", "space_group": "P4_2/mnm", "share_of_atoms": 0.333, "formation_energy_eV_per_atom": -0.956, "structure_is_from": "the Materials Project"}], "energy_above_that_mixture_meV_per_atom": 44}, "structure": {"cell": {"a": 8.446, "c": 4.373}, "sites": [["Rh", "3e", 0.3469, 0, 0], ["Rh", "3f", 0.678, 0, 0.5], ["V", "1a", 0, 0, 0], ["V", "2d", "1/3", "2/3", 0.5031], ["O", "6g", 0.1009, 0.2134, 0.2348], ["O", "6g", 0.1212, 0.5731, 0.2505], ["O", "6g", 0.2183, 0.4553, 0.7309]], "relaxed_in": "r²SCAN", "before_relaxation": {"source": "a calculated one from the Alexandria database", "space_group": "P321", "cell": {"a": 8.578, "c": 4.436}, "sites": [["Rh", "3e", 0.3463, 0, 0], ["Rh", "3f", 0.6785, 0, 0.5], ["V", "1a", 0, 0, 0], ["V", "2d", "1/3", "2/3", 0.4972], ["O", "6g", 0.1002, 0.213, 0.2359], ["O", "6g", 0.1217, 0.5731, 0.2509], ["O", "6g", 0.2192, 0.4548, 0.7326]]}}, "notes_on_the_results": {"notes": ["Through its 6 O, Rh1 shares an edge with 1 V, and corners with 6 Rh (Rh–O–Rh 127°) and 4 V. Through its 6 O, Rh2 shares edges with 2 V, and corners with 6 Rh (Rh–O–Rh 127°) and 2 V. Through its 6 O, each V shares edges with 3 Rh, and corners with 6 Rh.", "Its Fermi level lies about 0.3 eV below a gap of about 0.5 eV, with 3 holes between them for every 27 atoms."]}, "run_times": {"relaxation_and_ground_state": ["The learned potential PET-OMat, first guess at the structure, which DFT may not use (27 atoms): 12 s on 4 vCPUs (AMD EPYC).", "r²SCAN single point, 2 runs (27 atoms): 19 s (84 k-points, light settings) and 59 s (36 k-points, spin-polarised) on 4 vCPUs (Intel Xeon).", "r²SCAN single point, 14 runs: from 9 s (27 atoms, 84 k-points, spin-polarised, light settings) to 55 s (27 atoms, 360 k-points, spin-polarised) on 16 vCPUs, summing to 5.2 min.", "r²SCAN relaxation, 2 runs (27 atoms): 51 s (360 k-points, 5 steps) and 58 s (180 k-points, spin-polarised, 7 steps) on 16 vCPUs (Intel Xeon).", "r²SCAN single point with band energies, 2 runs (27 atoms, 360 k-points, spin-polarised): 54 s (bands at 138 k-points) and 66 s (bands at 36 k-points) on 16 vCPUs.", "Together these used 2.5 vCPU-hours."]}}